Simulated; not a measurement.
{"formula": "Zr3Bi2", "space_group": "Pnma", "property": "relaxed structure and formation energy", "method": {"name": "r²SCAN+rVV10", "program": "dft"}, "notes": ["A learned potential took the relaxation's first steps, and DFT finished it. No distortion of lower symmetry was looked for, except any that an order of spins or orbitals brings, so the crystal may be unstable against one.", "The values with spin–orbit coupling rest on a further run, with no atom moved and the spins started along c. All the others leave it out. In our tests on four compounds of Pb, formation energies lay 0.12 eV per atom below measured enthalpies on average without the coupling, and 0.03 below with it.", "The hull is built from a list of measured and predicted phases of these elements, in the same method. Most of those were relaxed by a learned potential and then loosely by DFT, which in a few left the potential's cell as it was.", "In our tests the cohesive energies of 22 transition metals missed by 0.4 eV per atom on average, and a compound carries its elements' errors in proportion.", "Without spin–orbit coupling, which lowers free atoms of Tl, Pb, Bi and Po, the cohesive energy is too high.", "The states at the Fermi level are averaged over about 0.1 eV.", "A label such as Zr1 counts that element's sites, in the structure's order.", "Our list of phases has no other structure of this formula, so none was compared."], "caution": "Some of these results are doubtful; see the notes after them.", "structure": {"cell": {"a": 11.514, "b": 4.015, "c": 10.735}, "sites": [["Zr", "4c", 0.0381, 0.25, 0.1184], ["Zr", "4c", 0.2023, 0.25, 0.7899], ["Zr", "4c", 0.3741, 0.25, 0.0831], ["Bi", "4c", 0.3, 0.25, 0.5001], ["Bi", "4c", 0.4575, 0.25, 0.8235]], "relaxed_in": "r²SCAN+rVV10", "before_relaxation": {"source": "a calculated one from the Alexandria database", "space_group": "Pnma", "cell": {"a": 11.613, "b": 3.996, "c": 10.893}, "sites": [["Zr", "4c", 0.0365, 0.25, 0.1162], ["Zr", "4c", 0.1965, 0.25, 0.7898], ["Zr", "4c", 0.3796, 0.25, 0.0824], ["Bi", "4c", 0.2972, 0.25, 0.5007], ["Bi", "4c", 0.4517, 0.25, 0.8218]]}}, "values": {"formation_energy_eV_per_atom": -0.453, "energy_above_hull_meV_per_atom": 37, "cohesive_energy_eV_per_atom": 5.06, "band_gap_eV": 0.0, "states_at_fermi_level_per_eV_per_atom": 0.54, "unenhanced_sommerfeld_coefficient_mJ_per_K2_per_mol_of_atoms": 1.27, "density_g_per_cm3": 9.26, "volume_Å3_per_atom": 24.81, "magnetic_order": "antiferromagnetic", "kind_of_order_is_decided_in_this_method": false, "net_moment_μB_per_formula_unit": 0.0, "formation_energy_with_spin_orbit_eV_per_atom": -0.425, "band_gap_with_spin_orbit_eV": 0.0, "states_at_fermi_level_with_spin_orbit_per_eV_per_atom": 0.55, "dimensions_of_bonding": 3, "is_polar": false, "nearest_neighbours_Å": {"Zr–Bi": 2.95}, "neighbours": {"Zr1": "5 Bi (2 at 2.98 and 3 at 3.02 Å) and 5 Zr (2 at 3.36, 2 at 3.56 and 1 at 3.72 Å)", "Zr2": "5 Bi at 2.96 to 3.31 Å and 5 Zr (2 at 3.12, 2 at 3.56 and 1 at 3.72 Å)", "Zr3": "5 Bi (1 at 2.95 and 4 at 2.97 Å) and 4 Zr (2 at 3.12 and 2 at 3.72 Å)", "Bi1": "8 Zr (2 at 2.97, 5 at 3.02 and 1 at 3.31 Å)", "Bi2": "7 Zr at 2.95 to 3.07 Å"}, "shortest_distances_of_other_pairs_Å": {"Bi–Bi": 3.92}, "lowest_mixture_of_other_formulas": [{"formula": "Zr10Bi7", "space_group": "P-31m", "share_of_atoms": 0.85, "formation_energy_eV_per_atom": -0.499, "structure_is_by_analogy": true}, {"formula": "Zr2Bi", "space_group": "I4/mmm", "share_of_atoms": 0.15, "formation_energy_eV_per_atom": -0.444, "structure_is_by_analogy": true}], "energy_above_that_mixture_meV_per_atom": 37}, "notes_on_the_results": {"notes": ["The formation energy is relative to ω-Zr (lower in r²SCAN+rVV10 than its usual form) and rhombohedral Bi.", "The magnetic order is undecided, since the lowest states are too close to rank with confidence. DFT often gives a metal weak moments that the real one lacks, so this one's may not be real."], "on_the_method": {"known_error": "On compounds with a large volume per atom in our tests, it missed measured formation enthalpies by 0.06 eV per atom and volumes by 1.7% on average. Its competing phases and elements may have used any of our builds. Put on one zero, their energies agreed within 0.13 meV per atom in nine of ten, but about one magnetic run in fifty ended in another state."}}, "run_times": {"relaxation_and_ground_state": ["The learned potential PET-MAD, first guess at the structure, which DFT may not use (20 atoms): 14 s on 4 vCPUs (AMD EPYC).", "r²SCAN+rVV10 single point (20 atoms, 20 k-points, spin-polarised): 71 s on 4 vCPUs (Intel Xeon).", "r²SCAN+rVV10 single point, 17 runs: from 7 s (20 atoms, 84 k-points, light settings) to 2.7 min (40 atoms, 54 k-points, spin-polarised, light settings) on 16 vCPUs, summing to 18 min.", "r²SCAN+rVV10 relaxation, 4 runs (spin-polarised): from 43 s (20 atoms, 84 k-points, 7 steps) to 2.3 min (40 atoms, 40 k-points, 5 steps) on 16 vCPUs, summing to 6.2 min.", "r²SCAN+rVV10 single point with band energies (40 atoms, 112 k-points, bands at 96 k-points, spin-polarised): 4.0 min on 16 vCPUs (Intel Xeon).", "r²SCAN+rVV10 single point with density of states (40 atoms, 24 k-points, 192-point k-mesh for the density of states, spin-polarised): 74 s on 16 vCPUs (AMD EPYC).", "r²SCAN+rVV10+SOC single point with density of states (40 atoms, 24 k-points, 192-point k-mesh for the density of states): 6.0 min on 16 vCPUs (Intel Xeon).", "Together these used 9.6 vCPU-hours."]}}